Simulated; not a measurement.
{"formula": "Cs3Na2Cl5", "space_group": "Immm", "property": "Bader charges", "method": {"name": "r²SCAN+rVV10, with Bader's analysis of the density", "program": "our DFT code", "known_error": "In our tests on over 100 crystals, our DFT code's and VASP's mean charges of an element differed by 0.01 e in the median, and by about 0.3 e at most, in perchlorates, where our DFT code's match a calculation with all the electrons."}, "notes": ["A Bader charge is not an oxidation state: in a salt it's usually smaller, and in an alloy it also counts how the atoms share the space.", "Our own script averages the atoms' charges, and gives any maximum of the density on a bond between two like atoms of a non-metal or metalloid to those atoms.", "The remaining notes are on the crystal's structure and ground state.", "The gap of a halide in r²SCAN+rVV10 is typically 25 to 35% too narrow, by our tests."], "structure": {"cell": {"a": 4.23, "b": 5.622, "c": 25.866}, "sites": [["Cs", "2a", 0, 0, 0], ["Cs", "4j", 0.5, 0, 0.3874], ["Na", "4j", 0.5, 0, 0.2152], ["Cl", "2c", 0.5, 0.5, 0], ["Cl", "4i", 0, 0, 0.2798], ["Cl", "4j", 0.5, 0, 0.1114]], "relaxed_in": "r²SCAN+rVV10", "starting_structure": "a calculated one, made by putting other elements into a structure from the Materials Project or the Crystallography Open Database and relaxing it with the learned potential PET-OMat"}, "values": {"mean_charges_e": {"Cs": 0.85, "Na": 0.88, "Cl": -0.86}, "mean_basin_volumes_Å3": {"Cs": 35.6, "Na": 9.7, "Cl": 35.9}}, "ground_state": {"method": "r²SCAN+rVV10", "program": "our DFT code", "energy_above_hull_meV_per_atom": 24, "magnetic_order": "none"}, "run_times": {"this_property": ["Our DFT code, r²SCAN+rVV10 single point with Bader charges (10 atoms, 144 k-points): 24 s on 4 vCPUs (Intel Xeon)."]}}